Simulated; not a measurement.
{"formula": "LaRhAsO", "space_group": "P4/nmm", "property": "plasma frequency and Fermi velocity", "method": {"name": "r²SCAN", "program": "The DFT code and BoltzTraP2 26.3.1", "known_error": "In our tests on 28 metals, its plasma frequencies missed the measured ones by 13% in the median and were mostly too high, most of all in the magnets Fe and FeSn, at 1.7 and 2.6 times the measured."}, "notes": ["BoltzTraP2 interpolated the bands from 864 irreducible k-points. The sums over the Fermi surface are at 300 K, without spin–orbit coupling. The plasma frequency is Drude's, unscreened. All electrons are taken to have one mean free path λ, which isn't calculated. Correlations that make electrons heavier are left out.", "These are the figures of the magnetic order that is given, and can change much with that order."], "caution": "The crystal's structure or ground state is in some doubt; see the notes after the results.", "structure": {"origin_choice": 2, "cell": {"a": 4.124, "c": 8.594}, "sites": [["La", "2c", 0.25, 0.25, 0.3604], ["Rh", "2a", 0.75, 0.25, 0], ["As", "2c", 0.25, 0.25, 0.8476], ["O", "2b", 0.75, 0.25, 0.5]], "relaxed_in": "r²SCAN", "starting_structure": "a calculated one from the Alexandria database"}, "values": {"plasma_frequency_eV": 3.23, "rms_fermi_velocity_1e5_m_per_s": 4.49, "resistivity_times_mean_free_path_1e-16_ohm_m2": 22.4, "lowest_plasma_frequency_eV": 0.29, "highest_plasma_frequency_eV": 3.95, "resistivity_times_mean_free_path_along_best_axis_1e-16_ohm_m2": 15.0, "resistivity_times_mean_free_path_along_worst_axis_1e-16_ohm_m2": null, "spin_polarisation_of_current_percent": 19}, "ground_state": {"method": "r²SCAN", "program": "dft", "energy_above_hull_meV_per_atom": 0, "magnetic_order": "ferromagnetic", "kind_of_order_is_decided_in_this_method": false}, "notes_on_the_results": {"notes": ["The plasma frequency is 3.95 eV in the ab plane and 0.29 along c, with a root mean square of 3.23.", "The resistivity times λ is 15.0 × 10⁻¹⁶ Ω m² in the ab plane and 2200 along c, with a harmonic mean of 22.4. A product of over 999 isn't given as a value, since it is only rough, and the k-mesh's noise can make it far too low.", "The mean plasma frequency is 2.49 eV for the majority spin and 2.06 eV for the minority spin, which add in squares. In these sums the two spins have 0.25 and 0.11 states per eV and atom, with root-mean-square velocities of 4.17 and 5.12 × 10⁵ m/s. With one relaxation time, the current's spin polarisation is 19%, in favour of the majority spin.", "The remaining notes are on the crystal's structure and ground state.", "The magnetic order is undecided, since the lowest states are too close to rank with confidence. DFT often gives a metal weak moments that the real one lacks, so this one's may not be real."]}, "run_times": {"this_property": ["r²SCAN single point with band energies, 7 runs (8 atoms, 576 k-points, spin-polarised): from 16 s (bands at 60 k-points) to 40 s (bands at 864 k-points) on 16 vCPUs (AMD EPYC), summing to 2.9 min.", "BoltzTraP2, band interpolation and Boltzmann transport, 4 runs (8 atoms, 8 bands): from 7 s (60 irreducible k-points) to 12 s (864 irreducible k-points) on 4 vCPUs (AMD EPYC), summing to 34 s.", "Together these used 49 vCPU-minutes."]}}